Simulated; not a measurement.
{"formula": "Rh2O3", "space_group": "R-3c", "property": "the paramagnet's gap, local moments and mass enhancement, from its d electrons' repulsion", "method": {"name": "DFT+DMFT, starting from the crystal as relaxed in r²SCAN", "program": "w2dynamics 1.1.5; Quantum ESPRESSO 7.5; TRIQS 4.0.2", "settings": {"double_counting": "following", "bands": "pbesol", "kelvin": 600, "anion_u": true}, "run_in": "PBEsol+DMFT at 600 K", "by_quantity": ["band gap: PBEsol+DMFT at 600 K, paramagnetic"], "in_general": "Dynamical mean-field theory solves open d shells' density–density repulsion by quantum Monte Carlo, without magnetic order, spin–orbit coupling or correlations between atoms. It starts from DFT, with a fixed U lowering anions' p levels. U is from linear response (±0.5 eV), and J 70% of the atom's. Gaps are mostly within 1 eV of measurement (Fe₂O₃'s is nearly doubled), γ within about threefold. Some Mott insulators stay metallic. This calculation starts from PBEsol's bands. In our tests its gaps on r²SCAN's and PBEsol's bands differed by up to about 0.8 eV, either way. On r²SCAN's its γ was lower in 9 of 10 metals, typically by 15%, and so further below measurement in 8. On r²SCAN's bands over a third of the high-spin oxides of Mn, Fe and Co didn't settle, and so got no values. On PBEsol's, the fluoride MnF₂'s gap is 2 to 4 eV too narrow. Quantum ESPRESSO gives the bands and U. TRIQS gives the orbitals and lattice sums, and w2dynamics the Monte Carlo, which TRIQS repeats. Our own scripts run the loop, fit the self-energy, and derive gaps, masses and γ.", "caveats": ["A broad band may give none, though it holds many states. The gap is found from a self-energy that is continued from imaginary frequencies, so gaps that differ by under about 0.4 eV may differ only by noise.", "Hund's coupling, the double counting and the use of a U on anions were chosen here to suit measured gaps, masses and heat capacities, perhaps including this crystal's."]}, "notes": ["DFT+DMFT of the paramagnet at 600 K, by w2dynamics and TRIQS on Quantum ESPRESSO's PBEsol bands without spin. The p levels are lowered by a fixed U, from linear response in other compounds: 8 eV on O. The d shells have U from linear response and J at 70% of the free atom's: 5.0 and 0.67 eV for Rh."], "values": {"paramagnet's_state_by_DMFT_(insulator_semimetal_bad_metal_damped_metal_or_Fermi_liquid)": "insulator", "paramagnet's_gap_by_DMFT_in_eV": 1.5, "magnetic_ions'_share_of_the_states_at_the_poorer_edge_of_the_gap_by_DMFT_taken_as_0_if_there_is_no_gap_or_a_wide_band_sets_it_in_%": 0, "mass_enhancement_by_DMFT": null, "electronic_heat_capacity_coefficient_γ_by_DMFT_per_formula_unit_in_mJ/(mol_K²)": null, "paramagnet's_largest_lasting_local_moment_along_one_axis_by_DMFT_in_μB": 0.0, "largest_instantaneous_local_moment_along_one_axis_by_DMFT_in_μB": 1.06}, "structure": {"cell": {"a": 5.139, "c": 13.879}, "sites": [["Rh", "12c", 0, 0, 0.151], ["O", "18e", 0.2998, 0, 0.25]], "relaxed_in": "r²SCAN", "starting_structure": "a calculated one from the Materials Project"}, "notes_on_the_results": {"notes": ["The paramagnet is an insulator, with a gap of 1.5 eV, where the bands have a gap of 0.8 eV. In their nearest 0.5 eV, the main bodies of states are 81% Rh d on the filled side and 78% Rh d on the empty one.", "Rh's d shell holds 7.15 electrons with its share of the bonds (7.25 in the bands), and that number fluctuates by ±0.81. Electrons in each orbital, lowest level first (x lies along a, and z at right angles to a and b): t₂g 1.95 × 2; t₂g (dz²) 1.98; eg 0.63 × 2.", "Rh's moment is 1.06 μB at any instant, as a root mean square along one axis, and 0.01 μB of that lasts rather than being screened. Its d states peak at about −6.7, −1.6 and +1.1 eV from the middle of the gap. Peaks that lie over 1 eV away are rough, and may merge. A broad band may give none, though it holds many states. The gap is found from a self-energy that is continued from imaginary frequencies, so gaps that differ by under about 0.4 eV may differ only by noise."]}, "run_times": {"this_calculation": ["Quantum ESPRESSO, DFPT@PBEsol linear-response Hubbard U with its ground state (10 atoms, 1 perturbed atom, coarse k- and q-meshes): 4.7 min on 16 vCPUs (AMD EPYC)."]}}